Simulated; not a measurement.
{"formula": "TiMnRuIr", "space_group": "F-43m", "property": "Bader charges", "method": {"name": "r²SCAN, with Bader's analysis of the density", "program": "our DFT code", "known_error": "In our tests on over 100 crystals, our DFT code's and VASP's mean charges of an element differed by 0.01 e in the median, and by about 0.3 e at most, in perchlorates, where our DFT code's match a calculation with all the electrons."}, "notes": ["A Bader charge is not an oxidation state: in a salt it's usually smaller, and in an alloy it also counts how the atoms share the space.", "Our own script averages the atoms' charges, and gives any maximum of the density on a bond between two like atoms of a non-metal or metalloid to those atoms.", "Electrons between the atoms, as in an electride, count as an atom's unless the density has a maximum there.", "The values leave out spin–orbit coupling.", "The remaining notes are on the crystal's structure and ground state.", "A non-collinear magnetic order, of which none was calculated, may be lower.", "r²SCAN can give a metal moments that are too large, or that the real one lacks, and can choose the wrong order."], "caution": "The crystal's structure or ground state is in some doubt; see the notes after the results.", "values": {"mean_charges_e": {"Ti": 1.55, "Mn": 0.79, "Ru": -0.79, "Ir": -1.54}, "mean_basin_volumes_Å3": {"Ti": 8.7, "Mn": 10.1, "Ru": 17.5, "Ir": 20.6}}, "structure": {"cell": {"a": 6.107}, "sites": [["Ti", "4a", 0, 0, 0], ["Mn", "4b", 0.5, 0.5, 0.5], ["Ru", "4c", 0.25, 0.25, 0.25], ["Ir", "4d", 0.75, 0.75, 0.75]], "relaxed_in": "r²SCAN", "starting_structure": "a calculated one from the Alexandria database"}, "ground_state": {"method": "r²SCAN", "program": "our DFT code", "energy_above_hull_meV_per_atom": 23, "magnetic_order": "antiferromagnetic"}, "notes_on_the_results": {"notes": ["The remaining notes are on the crystal's structure and ground state.", "In its magnetic order, a distortion strains the crystal by up to 0.4% and shifts atoms by up to 0.01 Å, which is averaged out in the structure that is given."]}, "run_times": {"this_property": ["Our DFT code, r²SCAN single point with Bader charges (8 atoms, 864 k-points, spin-polarised): 38 s on 16 vCPUs (Intel Xeon)."]}}